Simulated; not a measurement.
{"formula": "IrCu7Zn3", "space_group": "Cm", "property": "Mössbauer parameters", "of": {"nucleus": "193Ir"}, "method": {"name": "r²SCAN", "program": "dft", "known_error": "These runs use's own PAW data, which differ from the ground state's."}, "notes": ["Spin–orbit coupling is left out, which can move the gradients at and beside Ir. In our tests it moved some heavy elements' by next to nothing, and Bi's in Bi₂Se₃ by over half."], "structure": {"cell": {"a": 5.105, "b": 7.316, "c": 7.623, "beta": 99.28}, "sites": [["Ir", "2a", 0, 0, 0], ["Cu", "2a", 0.0451, 0, 0.3421], ["Cu", "2a", 0.4034, 0, 0.6552], ["Cu", "2a", 0.9285, 0, 0.6599], ["Cu", "4b", 0.205, 0.2525, 0.8226], ["Cu", "4b", 0.2898, 0.2449, 0.1773], ["Zn", "2a", 0.5015, 0, 0.005], ["Zn", "4b", 0.1325, 0.2984, 0.4711]], "relaxed_in": "r²SCAN", "starting_structure": "a calculated one from the Alexandria database"}, "values": {"sites": {"Ir": {"isomer_shift_mm_per_s": 0.03, "quadrupole_splitting_mm_per_s": -0.75, "Vzz_1e21_V_per_m2": -4.46, "asymmetry": 0.74, "Vzz_axis": "towards a neighbouring Cu"}}}, "ground_state": {"method": "r²SCAN", "program": "dft", "energy_above_hull_meV_per_atom": 108, "magnetic_order": "none"}, "notes_on_the_results": {"notes": ["The parameters are for atoms at rest. Velocities are for the γ ray of 73 keV. The splitting has the sign of eQVzz, for the ground level's tabulated quadrupole moment Q of +751 mb (Stone, IAEA, INDC(NDS)-0833, 2021).", "At Ir, a coarser mesh of k-points changes the quadrupole splitting by 0.05 mm/s.", "By Löwdin's projections in the DFT code, Ir's d orbitals hold 8.46 electrons, and dxy + dx²−y² − (dxz + dyz)/2 − dz² is +0.06, with z along the axis of Vzz. These counts move charge from anions to cations, so they compare only between sites with like neighbours, and to about 0.03 electron. A positive imbalance makes Vzz more positive, but uneven p orbitals, which aren't counted, often outweigh it.", "The isomer shift is against Ir metal, from the density at the nucleus by a straight line that is fitted to the measured shifts of 7 sites. So few sites make the known error itself unsure, and five of them are complex ions, which we calculated in salts of our own choice."]}, "run_times": {"this_property": ["r²SCAN single point with electric field gradients (11 atoms, 1,400 k-points): 36 s on 16 vCPUs (Intel Xeon).", "r²SCAN single point with electric field gradients on a coarser k-mesh as a check (11 atoms, 640 k-points): 2.3 min on 4 vCPUs (Intel Xeon).", "r²SCAN single point (11 atoms, 640 k-points): 63 s on 16 vCPUs (Intel Xeon).", "Together these used 36 vCPU-minutes."]}}